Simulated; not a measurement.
{"formula": "Sc2S", "space_group": "P6_3mc", "property": "a calculation that gave no result", "of": {"calculation": "small strains"}, "method": {"name": "small strains, for the crystal as relaxed in r²SCAN", "program": "The DFT code for the ground state"}, "caution": "The crystal's structure or ground state is in some doubt; see the notes after the results.", "structure": {"cell": {"a": 3.54, "c": 11.445}, "sites": [["Sc", "2a", 0, 0, 0], ["Sc", "2b", "1/3", "2/3", 0.232], ["S", "2b", "1/3", "2/3", 0.8658]], "relaxed_in": "r²SCAN", "starting_structure": "a calculated one from the Alexandria database"}, "ground_state": {"method": "r²SCAN", "program": "dft", "energy_above_hull_meV_per_atom": 36, "magnetic_order": "ferromagnetic", "kind_of_order_is_decided_in_this_method": false}, "notes_on_the_results": {"notes": ["A strained cell's electrons did not reach self-consistency.", "The remaining notes are on the crystal's structure and ground state.", "Another structure of this formula, one from OQMD in space group P4/nmm, lies 16 meV per atom below the crystal.", "The magnetic order is undecided, since the lowest states are too close to rank with confidence. DFT often gives a metal weak moments that the real one lacks, so this one's may not be real."]}, "run_times": {"this_calculation": ["r²SCAN relaxation in a fixed cell for the elastic constants, 4 runs (6 atoms, 2,166 k-points, spin-polarised): from 21 s (3 steps) to 2.5 min (4 steps) on 16 vCPUs (AMD EPYC), summing to 3.8 min.", "r²SCAN relaxation in a fixed cell for the elastic constants, 3 runs (6 atoms, 2,166 k-points, spin-polarised): from 71 s (3 steps) to 9.3 min (7 steps) on 16 vCPUs (AMD EPYC), summing to 12 min.", "r²SCAN single point for the elastic constants (6 atoms, 2,166 k-points, spin-polarised): 22 s on 16 vCPUs (AMD EPYC).", "r²SCAN relaxation in a fixed cell for the elastic constants, with its SCF unconverged, 4 runs (6 atoms, 2,166 k-points, spin-polarised): 6.8 to 15 min each on 16 vCPUs (AMD EPYC), summing to 42 min.", "Together these used 16 vCPU-hours."]}}